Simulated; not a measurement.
{"formula": "C10H7BF2", "space_group": "P2_1/c", "property": "refractive index and optical absorption", "method": {"name": "r²SCAN+rVV10 by independent particles, moved to HSE06's gap, without excitons, local fields, phonons or spin–orbit coupling", "program": "dft", "known_error": "In our tests on three crystals of molecules or rare-gas atoms the refractive index was 6 to 9% too high, partly because their relaxed cells are denser than the measured ones."}, "notes": ["Local fields, which are strong in a molecule or a molecular ion, would lower the index most along its bonds, and can halve the birefringence.", "The onsets rest on HSE06's gap, which is too narrow in such crystals, and leave out excitons, which lower a real edge and so take back much of that error, or reverse it. In our two tests, that gap lay 0.3 and 0.4 eV above the measured edge of absorption.", "The remaining notes are on the crystal's structure and ground state.", "In a crystal of molecules, the gap in r²SCAN+rVV10 was typically 35 to 45% narrower than by G₀W₀ in our tests."], "values": {"refractive_index_at_long_wavelengths": 1.85, "electronic_permittivity": 3.43, "refractive_index_at_589_nm": 1.94, "refractive_index_at_589_nm_by_polarisation": {"at 3° from c": 1.54, "nearly perpendicular to the bc plane": 2.07, "along b": 2.15}, "birefringence_at_long_wavelengths": 0.505, "birefringence_at_589_nm": 0.604, "abbe_number": 12, "onset_of_direct_absorption_at_1_per_μm_eV": 3.31, "onset_above_band_gap_eV": 0.01, "onset_of_direct_absorption_at_10_per_μm_eV": 3.61, "direct_absorption_at_589_nm_per_μm": 0, "efficiency_of_an_ideal_solar_cell_0.5_μm_thick_by_direct_absorption_percent": 2.2}, "structure": {"cell": {"a": 7.662, "b": 15.575, "c": 6.754, "beta": 106.28}, "sites": [["C", "4e", 0.0155, 0.1325, 0.3702], ["C", "4e", 0.0324, 0.6897, 0.6455], ["C", "4e", 0.056, 0.5996, 0.6529], ["C", "4e", 0.1432, 0.226, 0.8977], ["C", "4e", 0.1672, 0.1867, 0.4063], ["C", "4e", 0.1607, 0.6641, 0.1752], ["C", "4e", 0.1876, 0.7449, 0.6825], ["C", "4e", 0.2262, 0.5641, 0.6937], ["C", "4e", 0.3609, 0.7059, 0.7238], ["C", "4e", 0.3795, 0.6181, 0.7286], ["H", "4e", 0.0368, 0.0636, 0.3786], ["H", "4e", 0.0636, 0.0592, 0.8732], ["H", "4e", 0.2445, 0.005, 0.1994], ["H", "4e", 0.2592, 0.183, 0.9253], ["H", "4e", 0.3024, 0.1594, 0.4391], ["H", "4e", 0.4808, 0.7459, 0.7511], ["H", "4e", 0.4865, 0.0897, 0.741], ["B", "4e", 0.3124, 0.5964, 0.2171], ["F", "4e", 0.2701, 0.5129, 0.2012], ["F", "4e", 0.4905, 0.612, 0.2722]], "relaxed_in": "r²SCAN+rVV10", "starting_structure": "a measured one from the Crystallography Open Database"}, "ground_state": {"method": "r²SCAN+rVV10", "program": "dft", "energy_above_hull_meV_per_atom": 125, "magnetic_order": "none"}, "notes_on_the_results": {"notes": ["Every transition is moved up by 0.63 eV, which makes the least direct gap 3.30 eV, as in HSE06. That is also its band gap, to within 0.02 eV.", "The transition across r²SCAN+rVV10's least direct gap, at Γ, is weak: its Kane energy 2|p|²/m is 0.14 eV, as a mean over polarisations. That is summed over the 2 transitions within about 0.03 eV of the lowest. The first transition at that point whose mean Kane energy is 1 eV or more lies 1.01 eV higher.", "Some polarisation reaches 1 per μm at 3.30 eV, and at 3.61 eV all of them do, a spread of 0.30 eV. The first polarisation lies along b and the last nearly perpendicular to the ab plane, 90° apart.", "Up to 10 eV, the mean ε₂, smoothed by 0.1 eV, has peaks of 6.5 at 4.6 eV, 4.4 at 5.8 eV, 2.8 at 7.1 eV and 0.77 at 9.0 eV.", "The remaining notes are on the crystal's structure and ground state.", "Its volume ends 6% smaller than in the measured structure from which it began. The calculation leaves out thermal and zero-point expansion."]}, "run_times": {"this_property": ["HSE06 single point with band energies (80 atoms, 12 k-points, bands at 7 k-points): 24 s on 32 vCPUs (AMD EPYC).", "r²SCAN+rVV10 single point with independent-particle optics (80 atoms, 24 k-points, 12-point k-mesh for the optics, 318 bands, k·p interpolation between the k-points): 36 s on 16 vCPUs (AMD EPYC).", "r²SCAN+rVV10 single point with independent-particle optics (80 atoms, 24 k-points, 1 k-point for the optics, 111 empty bands): 25 s on 16 vCPUs (AMD EPYC).", "Together these used 29 vCPU-minutes."]}}